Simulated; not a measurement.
{"formula": "Sc5Rh2Pt", "space_group": "I4/mcm", "property": "relaxed structure and formation energy", "method": {"name": "r²SCAN", "program": "dft", "known_error": "On alloys and other crystals with few anions or none in our tests, it missed measured formation enthalpies by 0.05 eV per atom and volumes by 1.5% on average. Its competing phases and elements may have used any of our builds. Put on one zero, their energies agreed within 0.13 meV per atom in nine of ten, but about one magnetic run in fifty ended in another state."}, "notes": ["A learned potential took the relaxation's first steps, and DFT finished it. No distortion of lower symmetry was looked for, except any that an order of spins or orbitals brings, so the crystal may be unstable against one.", "The values with spin–orbit coupling rest on a further run, with no atom moved. All the others leave it out.", "The hull is built from a list of measured and predicted phases of these elements, in the same method. Most of those were relaxed by a learned potential and then loosely by DFT, which in a few left the potential's cell as it was.", "In our tests the cohesive energies of 22 transition metals missed by 0.4 eV per atom on average, and a compound carries its elements' errors in proportion.", "The states at the Fermi level are averaged over about 0.1 eV.", "A label such as Sc1 counts that element's sites, in the structure's order.", "The formation energy is relative to hcp Sc (ferromagnetic in r²SCAN, unlike the real metal; the moments lower that metal by about 40 meV per Sc atom), fcc Rh and fcc Pt.", "Our list of phases has no other structure of this formula, so none was compared."], "structure": {"cell": {"a": 6.92, "c": 12.98}, "sites": [["Sc", "4c", 0, 0, 0], ["Sc", "16l", 0.171, 0.671, 0.1447], ["Rh", "8h", 0.3644, 0.8644, 0], ["Pt", "4a", 0, 0, 0.25]], "relaxed_in": "r²SCAN", "before_relaxation": {"source": "a calculated one from the Alexandria database", "space_group": "I4/mcm", "cell": {"a": 6.955, "c": 12.982}, "sites": [["Sc", "4c", 0, 0, 0], ["Sc", "16l", 0.1694, 0.6694, 0.145], ["Rh", "8h", 0.3634, 0.8634, 0], ["Pt", "4a", 0, 0, 0.25]]}}, "values": {"formation_energy_eV_per_atom": -0.879, "energy_above_hull_meV_per_atom": 59, "cohesive_energy_eV_per_atom": 5.47, "band_gap_eV": 0.0, "states_at_fermi_level_per_eV_per_atom": 0.89, "unenhanced_sommerfeld_coefficient_mJ_per_K2_per_mol_of_atoms": 2.09, "density_g_per_cm3": 6.69, "volume_Å3_per_atom": 19.42, "magnetic_order": "none", "formation_energy_with_spin_orbit_eV_per_atom": -0.877, "band_gap_with_spin_orbit_eV": 0.0, "states_at_fermi_level_with_spin_orbit_per_eV_per_atom": 0.84, "dimensions_of_bonding": 3, "is_polar": false, "nearest_neighbours_Å": {"Rh–Rh": 2.65, "Sc–Rh": 2.67, "Sc–Pt": 2.91}, "neighbours": {"Sc1": "4 Rh at 2.69 Å, 8 Sc at 3.18 Å and 2 Pt at 3.25 Å", "Sc2": "3 Rh (1 at 2.67 and 2 at 2.84 Å), 2 Pt at 2.91 Å and 10 Sc at 3.14 to 3.63 Å", "Rh": "1 Rh at 2.65 Å and 8 Sc (2 at 2.67, 2 at 2.69 and 4 at 2.84 Å)", "Pt": "10 Sc (8 at 2.91 and 2 at 3.25 Å)"}, "lowest_mixture_of_other_formulas": [{"formula": "Sc2Pt", "space_group": "Pnma", "share_of_atoms": 0.375, "formation_energy_eV_per_atom": -1.047, "structure_is_from": "the Materials Project"}, {"formula": "ScRh", "space_group": "Pm-3m", "share_of_atoms": 0.357, "formation_energy_eV_per_atom": -1.075, "structure_is_from": "the Materials Project"}, {"formula": "Sc11Rh4", "space_group": "Fm-3m", "share_of_atoms": 0.268, "formation_energy_eV_per_atom": -0.601, "structure_is_by_analogy": true}], "energy_above_that_mixture_meV_per_atom": 59}, "notes_on_the_results": {"notes": ["No lower state came from starting with parallel or opposed spins. The relaxation ended with a net 0.25 μB in its cell of 16 atoms, which counts as only a trace, so the final run had no spin."]}, "run_times": {"relaxation_and_ground_state": ["The learned potential PET-MAD, first guess at the structure, which DFT may not use (16 atoms): 8 s on 4 vCPUs (AMD EPYC).", "r²SCAN single point, 8 runs (16 atoms): from 15 s (5×5×5 k-mesh, light settings) to 93 s (5×5×5 k-mesh, spin-polarised, light settings) on 4 vCPUs (Intel Xeon), summing to 5.8 min.", "r²SCAN single point, 3 runs (16 atoms, 5×5×5 k-mesh, spin-polarised, light settings): 14 to 19 s each on 16 vCPUs (Intel Xeon), summing to 50 s.", "r²SCAN relaxation (16 atoms, 147 k-points, spin-polarised, 6 steps): 38 s on 16 vCPUs (Intel Xeon).", "r²SCAN single point with band energies (16 atoms, 147 k-points, bands at 90 k-points): 16 s on 16 vCPUs (Intel Xeon).", "r²SCAN single point with density of states (16 atoms, 75 k-points, 600-point k-mesh for the density of states): 10 s on 16 vCPUs (Intel Xeon).", "r²SCAN+SOC single point with density of states (16 atoms, 75 k-points, 600-point k-mesh for the density of states): 33 s on 16 vCPUs (Intel Xeon).", "Together these used 63 vCPU-minutes."]}}